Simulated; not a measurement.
{"material": "amorphous Ge₂₀Te₄₅S₃₅", "nominal_atomic_percent": {"Ge": 20.0, "S": 35.0, "Te": 45.0}, "how_its_cells_were_made": "A learned potential (a NEP) cooled 6 melts of about 100 atoms (starting temperature 1200 K) at 0.7 K/ps, under 0.3 GPa, and another, PET-MAD, annealed them. VASP, in r²SCAN+rVV10 without spin, then relaxed each glass's atoms and volume at 0 K. The melts were cooled under a load, which was chosen to bring six trial glasses near their measured densities. So fast a quench leaves more disorder than a real glass has, and the composition may really crystallise or unmix.", "caution": "Some of these results are doubtful; see the notes after them.", "cells": 6, "density": {"method": "The volume that VASP's r²SCAN+rVV10 gave after the learned potential's quench.", "known_error": "It was about 4% under the measured density in 32 chalcogenide glasses and films.", "g_per_cm3": 4.35}, "thermal_conductivity": {"method": "Calculated by the harmonic theory of Allen and Feldman, in r²SCAN+rVV10 without spin, by our plane-wave PAW DFT code. That relaxed each cell's atoms again at its volume, to 0.003 eV/Å, and found its force constants by perturbation theory, at 300 eV and Γ. They were interpolated to 4×4×4 wavevectors, with the long-ranged forces of the Born charges. Those forces are left out in cells 1 and 3, and the levels there are smeared by 0.05 eV. A mode's diffusivity sums its couplings to the others by the heat flux, and we gave that sum's delta function a Gaussian's standard deviation of 0.41 to 0.43 meV, which is four spacings of the lower half of the modes. The modes have Bose–Einstein statistics, and the structure is frozen at every temperature. Anharmonicity, the long free paths of sound waves, any electrons' heat and a film's interfaces are left out.", "known_error": "It usually reads low, and it failed its check on changes. For about 35 chalcogenide glasses and films at room temperature, it gave a median of about 0.75 of the measured value, and 0.6 to 1.15 for eight in ten. Most bulk selenides read about 0.7, as did Ge₂Sb₂Te₅, the best-measured film, while one laboratory's films and two Te-rich glasses mostly read high. It followed the changes among bulk Ge–Ga–Se glasses, but among like tellurides it did worse than assuming none. Other temperatures are unchecked, and many such glasses soften or crystallise below 600 K.", "numerical_tests": "In tests on about ten chalcogenide cells, another k-point moved the value at 300 K by up to 4%, and the recommended 500 eV by about 1% at most. Leaving out the Born charges' forces lowered it by 2 to 6%. VASP's force constants, with our own sum, gave 7% more in one cell. Twice the atoms moved GeSe₂'s by −1 ± 3%.", "cautions": ["Some of these results are doubtful; see the notes after them."], "at_300_k_w_per_m_k": 0.136, "its_standard_error_over_the_cells": 0.002, "by_cell_at_300_k_w_per_m_k": {"1": 0.14, "2": 0.136, "3": 0.13, "4": 0.143, "5": 0.133, "6": 0.133}, "thermal_diffusivity_at_300_k_mm2_per_s": 0.112, "by_temperature_w_per_m_k": {"100 K": 0.121, "150 K": 0.129, "200 K": 0.132, "250 K": 0.134, "300 K": 0.136, "400 K": 0.137, "500 K": 0.138, "600 K": 0.138}, "notes_on_the_results": {"cautions": ["In cell 2, some interpolated modes away from Γ are imaginary, and are left out.", "Cell 1: It had an imaginary mode of 13.4 cm⁻¹ at Γ, and was pushed along that and relaxed again.", "Cell 3: Its response to a field was very uneven, or off by over 10% by the program's estimate, so it was run again without the field."]}}, "minimum_thermal_conductivity": {"method": "Cahill and Pohl's formula, for comparison, with the speeds of sound from Voigt's averages of VASP's r²SCAN+rVV10 elastic constants. For those a learned potential proposed how the ions follow a strain.", "known_error": "It reads high. For about 35 chalcogenides, the value at 300 K was a median 1.3 times the measured one, and 1.1 to 2.1 for eight in ten. Such cells' Young's moduli average about 14% under the measured ones, so the speeds are probably a little low.", "longitudinal_and_transverse_speeds_km_per_s": [2.35, 1.32], "at_300_k_w_per_m_k": 0.27, "at_high_temperature_w_per_m_k": 0.28}, "thermodynamics": {"method": "Our harmonic sums over the same r²SCAN+rVV10 modes of our DFT code, at constant volume.", "known_error": "They weren't checked against measurements. They leave out anharmonicity, expansion, the glass transition and the configurational entropy.", "heat_capacity_j_per_g_k": {"100 K": 0.198, "150 K": 0.236, "200 K": 0.258, "250 K": 0.27, "300 K": 0.278, "400 K": 0.287, "500 K": 0.292, "600 K": 0.294}, "vibrational_entropy_at_300_k_j_per_k_and_mole_of_atoms": 40.4, "zero_point_energy_mev_per_atom": 30.4}, "vibrations": {"method": "Our sums over the same harmonic r²SCAN+rVV10 modes and Allen–Feldman diffusivities of our DFT code, with the cells pooled. A participation ratio is 1 where all atoms share a mode's energy equally.", "known_error": "They weren't checked against measurements. In four cells of various glasses, VASP's wavenumbers agreed within about 5 cm⁻¹ (root mean square). So small a cell describes the lowest band poorly, and overstates a localised mode's participation ratio.", "columns": ["per cent of the modes", "their mean diffusivity in mm²/s", "per cent of the conductivity at 300 K", "their mean participation ratio at Γ", "per cent of the infrared intensity at Γ, by the Born charges of cells 2, 4, 5 and 6"], "by_wavenumber_per_cm": {"0 to 50": [18.0, 0.27, 46.7, 0.33, 3.0], "50 to 100": [23.6, 0.146, 32.8, 0.35, 6.9], "100 to 150": [15.9, 0.066, 9.8, 0.27, 9.4], "150 to 200": [15.0, 0.039, 5.4, 0.18, 7.3], "200 to 250": [4.7, 0.016, 0.7, 0.07, 5.0], "250 to 300": [0.5, 0.003, 0.0, 0.02, 2.4], "300 to 350": [7.1, 0.021, 1.1, 0.09, 21.5], "350 to 400": [10.2, 0.037, 2.8, 0.13, 34.2], "400 to 450": [5.1, 0.018, 0.6, 0.1, 10.4]}}, "dielectric_response": {"method": "Perturbation theory in r²SCAN+rVV10 by our DFT code, on one shifted k-point, with the ions' part from the harmonic modes at Γ. One soft mode can dominate that part in a cell, so these are medians over cells 2, 4, 5 and 6.", "known_error": "These weren't checked against measurements, and defect levels in a quenched cell's gap can inflate them. In 99 chalcogenide cells the electronic constant was a median 6% above that of a method in VASP, and the static one 9%. In cells 2, 4, 5 and 6, the program warned that the k-points may be too few for this response.", "electronic_dielectric_constant": 9.68, "static_dielectric_constant": 19.1, "mean_born_charges_e": {"Ge": 2.74, "S": -1.67, "Te": 0.08}}, "notes_on_the_results": {"caution": ["Some or all of this glass's cells have partly unmixed, into domains about as wide as a cell. So the values can depend on the cell's size, and needn't be a uniform glass's. "]}, "run_times": ["r²SCAN+rVV10 relaxation, perturbation theory and Allen–Feldman sums in our DFT code, 2 runs (100 atoms): 863 to 1,576 s each on 16 vCPUs (AMD EPYC).", "r²SCAN+rVV10 relaxation, perturbation theory with a field and Allen–Feldman sums in our DFT code, 5 runs (100 atoms): 860 to 1,101 s each on 16 vCPUs (AMD EPYC)."]}